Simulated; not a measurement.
{"formula": "Zn3Ga2Sn", "space_group": "C2/m", "property": "Mössbauer parameters", "of": {"nucleus": "119Sn"}, "method": {"name": "r²SCAN", "program": "dft", "known_error": "In our tests its isomer shifts missed 27 measured ones by 0.12 mm/s on average, and its splittings were typically a quarter off, and too large for tin(II)."}, "notes": ["The parameters are for atoms at rest. Velocities are for the γ ray of 23.87 keV. The splitting has the sign of eQVzz, for the excited level's tabulated quadrupole moment Q of −132 mb (Stone, IAEA, INDC(NDS)-0833, 2021).", "The isomer shift is against CaSnO₃ or SnO₂, from the density at the nucleus by a straight line that is fitted to the measured shifts of 27 sites. How well it ranks similar crystals hasn't been tested.", "Spin–orbit coupling is left out, which can move the gradients at and beside Sn. In our tests it moved some heavy elements' by next to nothing, and Bi's in Bi₂Se₃ by over half.", "The remaining notes are on the crystal's structure and ground state.", "r²SCAN puts grey tin, the reference for Sn, about 0.1 eV per atom too far below white tin, the metal (against the real difference in Mehl et al., arXiv:2010.07168). So a metal's formation energy can be about 0.1 eV too high for each Sn atom, as our fit to measured intermetallics also finds, with a wide scatter. That changes its energy above the hull only where elemental Sn is a competing phase."], "caution": "The crystal's structure or ground state is in some doubt; see the notes after the results.", "structure": {"cell": {"a": 11.819, "b": 3.876, "c": 10.765, "beta": 115.78}, "sites": [["Zn", "4i", 0.049, 0, 0.4064], ["Zn", "4i", 0.2908, 0, 0.5972], ["Zn", "4i", 0.3758, 0, 0.4026], ["Ga", "4i", 0.2094, 0, 0.7891], ["Ga", "4i", 0.5241, 0, 0.7856], ["Sn", "4i", 0.1273, 0, 0.009]], "relaxed_in": "r²SCAN", "starting_structure": "a calculated one from the Alexandria database"}, "values": {"sites": {"Sn": {"isomer_shift_mm_per_s": 2.59, "quadrupole_splitting_mm_per_s": 0.33, "Vzz_1e21_V_per_m2": -3.88, "asymmetry": 0.32, "Vzz_axis": "at 60° to its shortest bond (to Ga)"}}}, "ground_state": {"method": "r²SCAN", "program": "dft", "energy_above_hull_meV_per_atom": 105, "magnetic_order": "none"}, "notes_on_the_results": {"notes": ["At Sn, a coarser mesh of k-points changes the quadrupole splitting by 0.03 mm/s.", "By Löwdin's projections, Sn's valence shell holds 1.47 s and 2.25 p electrons, of which the p orbital along the axis of Vzz holds 0.78 electrons, and the two across it 0.73 each on average. These counts move charge from anions to cations, so they compare only between sites with like neighbours, and to about 0.03 electron. In our tests an imbalance of under 0.2 electron followed the gradient poorly. In a few test crystals an s electron was worth about +3.6 mm/s of shift, and a p electron −0.4.", "The remaining notes are on the crystal's structure and ground state.", "The crystal's relaxation moved far from the starting structure."]}, "run_times": {"this_property": ["r²SCAN single point with electric field gradients, 2 runs (12 atoms): 16 s (432 k-points) and 29 s (972 k-points) on 16 vCPUs (AMD EPYC).", "r²SCAN single point (12 atoms, 432 k-points): 37 s on 16 vCPUs (Intel Xeon).", "Together these used 22 vCPU-minutes."]}}